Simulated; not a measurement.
{"material": "amorphous SiO₂/largely crystalline HfO₂ with an oxide layer of P", "family": "dipole layers between amorphous silica and largely crystalline hafnia", "design": {"dopant": "P", "codopant": null, "share": 50}, "added_cations_1e14_per_cm2": {"P": 7.26}, "method": "Learned potentials made this structure. NEP89 quenched the two films, and PET-MAD relaxed them, and then, with every mass set to 25 u, melted the middle of the stack at 5000 K, held it at 3200 K for 4.5 ps, cooled it to 1400 K in 9 ps and then to 100 K, and relaxed it. r²SCAN at 500 eV (PAW, Γ point, dipole correction) then relaxed it for up to 12 steps, towards 0.12 eV/Å. Atoms tagged 0 stayed where the potentials put them, and those tagged 2 moved as one body. The undoped stacks' and crystalline oxides' values were calculated beforehand in the DFT code, with the same PAW files. A threshold shift is the vacuum step of a blank, which is the same stack with a layer of HfO₂, less this stack's. In trials with P alone, no chain of bonds joined the silica to the hafnia in 3 of 16 cells. The shift of such a cell is that of two separate faces with the oxide between them, and not of a bonded gate stack.", "check_against_measurements": "This method missed its check: for six elements, differences between mean shifts were 0.32 V off, where 0.25 was allowed and predicting no change gives 0.44. That supports a large change's direction, and not its size. The other quantities are unchecked. No measured shift was compared for P.", "limits": "There is no silicon channel, gate metal or fixed charge, and the layer was put at the interface by hand. The potentials have no explicit long-range electrostatics. PET-MAD's energies favour large dipoles more than r²SCAN's do, so it probably exaggerates differences between layers. The slab's free faces can set its gap. The melt's height is fixed by an assumed volume for each oxide, which the added thickness mostly repeats.", "note": "This is one small glass. Its step scatters from glass to glass by 0.6 to 1.2 V, depending on the layer, so only the mean of many is a prediction. A state's shares are as the DFT code divides it among the atoms, and another division would give other shares.", "zero_of_the_shifts": "The blank only adds HfO₂ to HfO₂, which should shift nothing, yet its vacuum step lies 0.26 ± 0.05 V from that of the stack with no layer, for an unknown cause. So the zero of these shifts is unsure by about that much, and those from the blank were mostly more negative than the measured ones.", "threshold_shift_of_all_cells_V": {"mean": -0.386, "standard_error": 0.126, "cells": 123, "mean_from_the_stack_with_no_layer": -0.117}, "left_out_of_the_mean_because": "the gap was under 0.2 eV", "r2SCAN": {"vacuum_step_hafnia_less_silica_eV": -0.577, "slab_gap_eV": 0.011, "highest_filled_state_shares": {"O": 0.96, "Si": 0.0, "Hf": 0.03, "P": 0.0}, "lowest_empty_state_shares": {"O": 0.96, "Si": 0.0, "Hf": 0.03, "P": 0.01}, "threshold_shift_V": -1.067, "largest_force_left_eV_per_angstrom": 0.072, "dopants": {"P": {"effective_coordination_number": 3.66, "oxygen_bond_angstrom": 1.533, "share_of_its_oxygens_on_Si": 0.14, "share_of_its_oxygens_on_Hf": 0.68}}, "Si_O_Si_bridges": 45, "oxygens_on_one_Si": 6, "O_O_bonds": 0}, "structure_from_the_learned_potentials": {"cell_angstrom": [10.5, 10.5, 30.0], "elements": "O O O O O O Si Si Si O O O Si O Si Si Si Si O O O O O Si O O O Si O O Si O O O Si O O O Si O O Si O O O O O Si Si O Si O O O O O Si O O Si O Si O Si Si Si O O Si O O O O Hf Hf O Hf Hf O O Hf O O O Hf O O O O O O O Hf O Hf O O O O O Hf Hf O O O Hf Hf Hf O Hf O Hf O O O Hf O Hf O O O O O Hf O O O O O Hf O O Hf O Hf O O O Hf O O Hf Hf O O O O O O P P P P O P O O O O O O P O O O O O O P O P O", "tags": "1100110000001101000110000111010110110110110000010000101110000101010101111222211212222121212221212122212221121111211212122121111222121111111122121111111111111111111111111111", "positions_angstrom": [[0.647, 5.617, 11.895], [2.916, 5.66, 10.489], [2.245, 6.961, 5.792], [9.739, 0.756, 5.005], [1.294, 1.063, 10.799], [5.96, 10.48, 10.418], [4.377, 3.445, 6.573], [8.325, 4.834, 6.354], [2.793, 5.748, 6.72], [3.972, 4.904, 5.941], [1.731, 2.239, 8.643], [9.006, 8.667, 5.333], [5.91, 3.317, 13.688], [4.876, 8.624, 12.975], [6.05, 4.673, 8.581], [7.406, 0.384, 11.04], [5.438, 9.182, 6.41], [8.047, 7.608, 6.13], [8.058, 1.578, 6.776], [2.888, 4.781, 13.027], [4.144, 7.892, 10.415], [2.16, 9.079, 7.542], [0.265, 2.458, 6.582], [9.608, 6.411, 8.364], [4.755, 3.789, 8.134], [7.04, 3.995, 9.648], [2.64, 7.296, 12.522], [2.264, 10.365, 10.321], [3.973, 8.956, 5.734], [8.749, 4.279, 11.697], [6.451, 1.424, 6.654], [7.706, 1.955, 11.02], [2.799, 2.964, 11.246], [10.213, 9.863, 7.212], [10.073, 4.85, 10.983], [0.341, 3.582, 10.322], [1.187, 9.284, 5.135], [5.459, 5.976, 9.329], [2.976, 3.184, 12.872], [9.506, 5.06, 7.466], [9.531, 5.896, 9.871], [2.242, 5.828, 11.994], [5.422, 9.258, 8.053], [1.712, 4.614, 7.192], [3.032, 2.526, 6.46], [6.487, 8.022, 6.003], [5.645, 2.652, 5.942], [3.942, 6.507, 9.55], [9.346, 2.083, 5.916], [3.34, 6.514, 8.033], [2.411, 8.58, 6.007], [6.914, 4.845, 7.2], [7.055, 2.26, 14.068], [8.411, 7.38, 7.739], [1.094, 9.418, 9.656], [8.566, 10.137, 10.139], [1.562, 2.547, 10.25], [0.404, 7.352, 8.136], [8.251, 6.157, 5.417], [1.647, 2.975, 7.214], [6.047, 0.08, 5.85], [3.655, 8.374, 11.905], [5.942, 1.275, 8.187], [7.411, 3.534, 11.154], [10.173, 9.781, 5.591], [5.168, 0.066, 9.014], [8.738, 3.546, 5.432], [3.573, 0.234, 9.38], [0.667, 8.96, 8.156], [6.204, 3.855, 12.161], [2.867, 9.752, 11.684], [4.37, 2.705, 13.529], [2.049, 0.354, 14.652], [1.989, 4.466, 23.462], [8.986, 4.459, 23.468], [0.237, 0.324, 23.171], [0.242, 7.049, 24.564], [1.041, 7.841, 17.784], [8.324, 9.628, 15.508], [7.24, 5.574, 23.184], [7.102, 8.794, 16.804], [7.24, 0.325, 23.178], [5.491, 5.905, 24.995], [0.221, 3.046, 22.98], [3.738, 1.796, 24.564], [0.033, 8.441, 19.364], [1.987, 0.656, 24.981], [0.08, 6.062, 17.31], [5.486, 3.094, 24.948], [1.966, 10.343, 21.059], [1.997, 8.349, 24.927], [3.756, 8.298, 22.975], [0.233, 1.797, 24.563], [1.481, 3.932, 17.208], [3.747, 7.051, 24.563], [8.922, 6.334, 20.09], [8.993, 8.346, 24.941], [8.897, 4.075, 21.401], [1.993, 5.909, 24.987], [1.98, 3.096, 24.93], [5.492, 9.711, 23.459], [0.224, 3.475, 20.812], [8.989, 0.651, 24.988], [3.742, 0.325, 23.169], [5.497, 8.347, 24.938], [2.978, 0.518, 19.444], [8.029, 0.551, 14.223], [5.492, 4.46, 23.471], [3.245, 0.252, 17.012], [7.173, 3.296, 20.693], [1.938, 4.389, 21.39], [3.632, 3.546, 20.606], [5.484, 0.651, 24.986], [9.09, 9.51, 21.383], [4.893, 7.01, 19.856], [7.236, 1.797, 24.57], [4.297, 1.773, 20.128], [8.988, 9.71, 23.461], [6.606, 8.816, 20.044], [8.995, 5.904, 24.992], [3.746, 3.046, 22.982], [5.314, 8.35, 17.888], [3.744, 5.573, 23.179], [4.014, 6.263, 18.1], [1.884, 2.527, 19.582], [2.658, 7.709, 18.676], [3.744, 4.638, 19.021], [8.98, 3.094, 24.946], [7.234, 3.044, 22.985], [1.99, 9.715, 23.455], [1.062, 0.376, 18.534], [0.238, 5.572, 23.178], [8.526, 8.187, 19.958], [7.203, 4.437, 19.166], [0.106, 10.328, 20.344], [10.051, 3.958, 18.934], [5.473, 4.122, 21.342], [8.15, 7.541, 17.906], [8.678, 5.408, 18.332], [2.382, 6.196, 16.676], [0.236, 8.296, 22.978], [7.244, 7.051, 24.57], [0.449, 2.313, 18.018], [7.246, 8.295, 22.98], [6.01, 4.598, 14.68], [10.118, 1.038, 13.913], [4.289, 9.536, 19.852], [0.684, 1.91, 15.969], [10.028, 1.7, 20.372], [0.914, 1.49, 14.56], [9.326, 8.779, 10.546], [6.3, 4.513, 16.275], [7.952, 0.857, 18.429], [6.868, 0.189, 17.559], [5.251, 8.436, 19.461], [0.735, 5.072, 15.036], [7.549, 10.3, 12.508], [1.485, 9.062, 16.224], [8.92, 1.761, 17.643], [1.663, 2.483, 13.616], [5.791, 10.462, 14.518], [5.145, 9.121, 14.442], [7.765, 4.978, 16.504], [7.294, 1.58, 19.612], [5.423, 5.682, 16.806], [5.964, 3.155, 16.744], [8.806, 10.157, 18.905], [9.693, 8.701, 11.96], [1.182, 5.206, 16.426], [3.67, 9.132, 15.068], [2.621, 10.007, 15.884], [5.925, 8.079, 15.21]]}, "structure_after_r2SCAN": {"cell_angstrom": [10.5, 10.5, 30.0], "elements": "O O O O O O Si Si Si O O O Si O Si Si Si Si O O O O O Si O O O Si O O Si O O O Si O O O Si O O Si O O O O O Si Si O Si O O O O O Si O O Si O Si O Si Si Si O O Si O O O O Hf Hf O Hf Hf O O Hf O O O Hf O O O O O O O Hf O Hf O O O O O Hf Hf O O O Hf Hf Hf O Hf O Hf O O O Hf O Hf O O O O O Hf O O O O O Hf O O Hf O Hf O O O Hf O O Hf Hf O O O O O O P P P P O P O O O O O O P O O O O O O P O P O", "tags": "1100110000001101000110000111010110110110110000010000101110000101010101111222211212222121212221212122212221121111211212122121111222121111111122121111111111111111111111111111", "positions_angstrom": [[0.61, 5.567, 11.85], [2.913, 5.638, 10.478], [2.245, 6.961, 5.792], [9.739, 0.756, 5.005], [1.237, 1.068, 10.787], [5.904, 10.483, 10.419], [4.377, 3.445, 6.573], [8.325, 4.834, 6.354], [2.793, 5.748, 6.72], [3.972, 4.904, 5.941], [1.731, 2.239, 8.643], [9.006, 8.667, 5.333], [5.725, 3.217, 13.602], [4.784, 8.623, 12.912], [6.05, 4.673, 8.581], [7.355, 0.335, 11.046], [5.438, 9.182, 6.41], [8.047, 7.608, 6.13], [8.058, 1.578, 6.776], [2.834, 4.777, 13.026], [4.094, 7.895, 10.378], [2.16, 9.079, 7.542], [0.265, 2.458, 6.582], [9.608, 6.411, 8.364], [4.755, 3.789, 8.134], [7.028, 3.953, 9.631], [2.555, 7.293, 12.467], [2.225, 10.388, 10.29], [3.973, 8.956, 5.734], [8.678, 4.262, 11.694], [6.451, 1.424, 6.654], [7.705, 1.899, 11.014], [2.697, 3.011, 11.196], [10.213, 9.863, 7.212], [10.0, 4.822, 10.962], [0.224, 3.546, 10.269], [1.187, 9.284, 5.135], [5.458, 5.968, 9.346], [2.844, 3.182, 12.816], [9.506, 5.06, 7.466], [9.484, 5.894, 9.868], [2.199, 5.807, 11.958], [5.422, 9.258, 8.053], [1.712, 4.614, 7.192], [3.032, 2.526, 6.46], [6.487, 8.022, 6.003], [5.645, 2.652, 5.942], [3.935, 6.493, 9.541], [9.346, 2.083, 5.916], [3.34, 6.514, 8.033], [2.411, 8.58, 6.007], [6.914, 4.845, 7.2], [6.881, 2.241, 14.123], [8.411, 7.38, 7.739], [1.06, 9.426, 9.65], [8.496, 10.02, 10.186], [1.474, 2.547, 10.219], [0.404, 7.352, 8.136], [8.251, 6.157, 5.417], [1.647, 2.975, 7.214], [6.047, 0.08, 5.85], [3.565, 8.371, 11.844], [5.942, 1.275, 8.187], [7.372, 3.475, 11.132], [10.173, 9.781, 5.591], [5.141, 0.072, 9.0], [8.738, 3.546, 5.432], [3.541, 0.251, 9.358], [0.667, 8.96, 8.156], [6.114, 3.736, 12.102], [2.806, 9.763, 11.655], [4.206, 2.578, 13.431], [1.931, 0.435, 14.462], [1.426, 4.549, 23.203], [8.423, 4.543, 23.209], [-0.326, 0.408, 22.911], [-0.32, 7.133, 24.304], [0.575, 8.028, 17.528], [8.169, 9.629, 15.53], [6.677, 5.658, 22.924], [6.754, 8.93, 16.699], [6.677, 0.409, 22.918], [4.929, 5.989, 24.735], [-0.341, 3.13, 22.72], [3.176, 1.88, 24.304], [-0.453, 8.505, 19.153], [1.424, 0.74, 24.721], [-0.419, 6.221, 17.073], [4.923, 3.177, 24.688], [1.491, 10.424, 20.827], [1.434, 8.433, 24.667], [3.193, 8.382, 22.716], [-0.329, 1.881, 24.303], [0.944, 4.056, 16.962], [3.184, 7.135, 24.303], [8.502, 6.37, 19.948], [8.43, 8.43, 24.681], [8.334, 4.098, 21.148], [1.43, 5.993, 24.727], [1.418, 3.18, 24.67], [4.93, 9.795, 23.199], [-0.331, 3.555, 20.564], [8.426, 0.735, 24.729], [3.179, 0.409, 22.909], [4.934, 8.431, 24.679], [2.562, 0.573, 19.194], [7.897, 0.545, 14.229], [4.929, 4.544, 23.212], [2.948, 0.258, 16.879], [6.59, 3.381, 20.451], [1.382, 4.455, 21.135], [3.082, 3.651, 20.314], [4.921, 0.734, 24.727], [8.597, 9.633, 21.142], [4.363, 7.106, 19.688], [6.674, 1.881, 24.311], [3.841, 1.895, 19.836], [8.425, 9.794, 23.202], [6.156, 8.842, 19.886], [8.432, 5.987, 24.733], [3.184, 3.13, 22.723], [4.889, 8.419, 17.728], [3.181, 5.657, 22.919], [3.52, 6.435, 17.886], [1.418, 2.597, 19.299], [2.192, 7.939, 18.416], [3.15, 4.818, 18.775], [8.417, 3.178, 24.687], [6.672, 3.128, 22.726], [1.428, 9.799, 23.196], [0.632, 0.368, 18.281], [-0.324, 5.656, 22.918], [8.072, 8.228, 19.786], [6.69, 4.588, 18.962], [-0.342, 10.384, 20.088], [9.574, 4.038, 18.677], [4.902, 4.236, 21.086], [7.686, 7.58, 17.786], [8.231, 5.506, 18.157], [1.879, 6.34, 16.479], [-0.326, 8.38, 22.718], [6.682, 7.135, 24.31], [0.001, 2.358, 17.799], [6.683, 8.379, 22.721], [5.632, 4.549, 14.542], [9.948, 1.046, 13.777], [3.881, 9.641, 19.712], [0.496, 1.886, 15.83], [9.604, 1.769, 19.998], [0.744, 1.514, 14.407], [9.32, 8.724, 10.669], [5.842, 4.604, 16.118], [7.496, 0.954, 18.175], [6.38, 0.363, 17.297], [4.798, 8.512, 19.295], [0.276, 5.202, 14.817], [7.433, 10.277, 12.534], [1.188, 9.15, 15.942], [8.5, 1.804, 17.364], [1.456, 2.571, 13.514], [5.651, 10.403, 14.557], [4.968, 9.088, 14.382], [7.293, 5.062, 16.342], [6.887, 1.706, 19.359], [4.898, 5.725, 16.586], [5.508, 3.264, 16.696], [8.282, 10.198, 18.635], [9.707, 8.732, 12.082], [0.677, 5.36, 16.229], [3.47, 9.142, 14.956], [2.388, 10.037, 15.7], [5.699, 8.011, 15.155]]}, "run_times": ["melt and quench of 2 cells with the learned potential PET-MAD, 64 runs (172 atoms): 2,562 to 6,478 s each on 4 vCPUs (AMD EPYC, Intel Xeon).", "r²SCAN relaxation, 127 runs (172 atoms): 106 to 929 s each on 16 vCPUs (AMD EPYC, Intel Xeon).", "HSE06 single point, 4 runs (172 atoms): 365 to 768 s each on 16 vCPUs (AMD EPYC, Intel Xeon)."]}